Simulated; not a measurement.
{"property": "capture of carriers at a defect's level", "host": "bixbyite In₂O₃", "formula": "In2O3", "space_group": "Ia-3", "defect": "Mg on a site of In next to Zn on a site of In", "symbol": "Mg_In–Zn_In", "level": "(-1/-2)", "lies_on": "site 1 of In's 2 kinds (6 O at a mean 2.18 Å in the crystal) and site 2 of In's 2 kinds (6 O at a mean 2.19 Å in the crystal)", "method": "Every value is calculated by DFT, and not measured, in our plane-wave PAW DFT code. Each is under its method's name: the screened hybrid HSE06; DD-r²SCAN, which is r²SCAN with a share of 1/ε∞ = 0.232 of unscreened exact exchange; the middle-range hybrid HISS; or plain r²SCAN, whose gap is too narrow. The cell has 160 sites, on r²SCAN's lattice, with one mean-value k-point and smooth cutoffs centred on 510 eV (HSE06 and HISS) and 540 eV (DD-r²SCAN and r²SCAN). Each charge's start came from a search of many sites, shapes and spins in r²SCAN and HSE06, on an earlier build. HSE06 relaxed those starts. To find two states that a downhill path joins, one charge's structure is then given the other charge and relaxed. Each method relaxed both states at those spins, and followed each along the line through the minima, with closed shells kept unpolarised. Lower electronic states were searched for at both minima's structures, and not at the other points. The points take a looser SCF tolerance than the default, which moved a test's energy by under 0.2 meV. Where the carrier leaves its orbital on the defect, the difference of the two curves is extended as a straight line. Levels have Kumagai and Oba's correction (Phys. Rev. B 89, 195205), and count from that method's own band edges. The ions beyond the cell are added, as a second vibration that a point charge displaces, to the relaxation energies, Huang–Rhys factors, light, barriers and cross-sections. Cross-sections follow Alkauskas, Yan and Van de Walle (Phys. Rev. B 90, 075202), on each method's anharmonic curves. All take HSE06's electron–phonon coupling with the bands within 26 meV of the edge, uncorrected for the cell's charge, and a point charge's Sommerfeld factor at HSE06's harmonic mean mass. That analysis is by our own code. There is no spin–orbit coupling, dispersion term, vibrational entropy or narrowing of the gap by vibrations.", "lab_check": {"result": "This kind missed most of the marks that were set before it was compared with measurements. Only its levels passed. The figures are HSE06's, mostly for Si, Ge and GaN, and no gate oxide or silicon nitride was checked.", "levels": "Passed in HSE06 and DD-r²SCAN, and missed in the other two. 55 of 57 were found, and missed by 0.13 eV on average (10% of the gap), and by up to 0.67. DD-r²SCAN's missed by 0.13, HISS's by 0.18 and r²SCAN's by 0.28. Differences within a host missed by 0.14 eV, which is 90% of their mean size, though those over 0.2 eV had the right sign in 93% of pairs. The only three in oxides (Ga₂O₃ and ZnO) were all about 0.4 eV too shallow (34 to 71% of their depth). HSE06's gaps of GaN and AlN are 8% too narrow, and the other hybrids' 5 to 16% too wide. Oxides' gaps may be further off.", "relaxation_energies": "Missed. 20 were too large by 0.17 eV on average (53% of the measured mean), as an offset and not a factor, and the other hybrids' were larger still. In GaN about 0.07 eV of that comes from how the measured ones are defined. Changes within a host were good to 28%, and those over 0.1 eV had the right sign in 96% of pairs. Ten phonon energies were 37% too low, largely as they leave out the ions beyond the cell.", "light": "Missed. All 16 energies were too low, by 0.45 eV on average (17%; DD-r²SCAN's missed by 12% and HISS's by 11%) and by up to 1.3 in ZnO, though changes over 0.2 eV within a host all had the right sign. Ten widths in GaN were within 11% on average, but their order was unreliable.", "cross_sections": "Missed badly. 30 of 44 got a value. The 16 that release under three times their relaxation energy were off by a median factor of 10, and by up to 10⁵. The other 14 were off by a median factor of about 6,000, and by up to 10¹⁰ or more, nearly all too low, as were all 7 at attractive centres.", "barriers": "Missed. The cross-sections' own had a value for only 11, which missed by 0.02 eV on average, or as much as their size. Of the 16 classical barriers on the curves, 8 were under 0.1 eV, and the rest were 0.12 to 2.3 eV. So a high barrier or a small cross-section here doesn't show that the real capture is slow."}, "known_error": "A random sample, of 69 levels of 25 defects, was repeated in HSE06 in a cell about twice as large, at one k-point. In gaps over 2 eV the levels moved by 0.3% of the gap on average, the relaxation energies by 1.5% of their mean and the barriers by 5% of theirs. In narrower gaps those were 1.3%, 7% and 27%, the last mostly in a few cases. Cross-sections typically moved under twofold, but at worst by over 10⁵ (in Ge). By the later, fuller set of those repeats, about one in nine distances between the minima, and one in seven Huang–Rhys factors, moved by 10% or more. Searching 26 crossings in all coordinates changed their barriers by about 20% of their mean, and lowered 5 by over 0.1 eV. In a small cell, VASP's HSE06 repeated 172 sums of the two relaxation energies to 0.3% of their mean in the wider gaps, and to 0.5% in the narrower. In one more it ended in another electronic state, and was 55% higher. A barrier that rests on an extended curve is rough. Searching 61 defects again, with three times the random moves, found a lower state at 7 of their 183 stable charges (4%).", "definitions": "Q is the mass-weighted distance along the straight line from the higher charge's minimum (x = 0) to the lower's (x = 1). A charge's relaxation energy is its energy at the other's structure above its own minimum. Its phonon energy is from the cell's curvature along Q about that minimum, and its Huang–Rhys factor counts the phonons in its relaxation. A barrier on the curves is the least classical energy at which the two states meet, with the carrier at its band's edge. Tunnelling or a crossing off the line can make a real activation energy far lower, and a repulsive centre's field adds to it. Marcus's is (released − λ)²/4λ, for the mean relaxation energy λ, where the two are within twofold. A capture is inverted if it releases more than the final charge's relaxation energy. Light's energies are vertical ones, between the level and that band's edge. They're given where they lie in the gap and both charges keep the carrier on the defect, and don't show that it glows. A width is at half height, for a Gaussian. It takes one vibration along the line for all those in the cell, and so is narrower than they would give wherever soft and stiff ones both take part. A cross-section is for direct capture by many phonons alone, into one final structure, and is the coefficient over √(3kT/m), with the density-of-states mass. It leaves out capture through excited or hydrogen-like states, other vibrations, Auger capture and light, so a real one can be far larger. The carrier is taken to be in its band, though many oxides trap holes by themselves. A host's atom between the sites, with an empty site beside it, has sometimes just swung aside by about 1 Å, with its bonds whole. A small v is a vacancy.", "notes_with_values_in_HSE06_unless_they_name_another_method": ["In this host HSE06 traps a hole with no defect, about 0.12 eV from its band's edge. So a defect binds one only by as much as its level is deeper than that.", "Some of these results are doubtful; see the notes after them."], "band_gap_eV": {"HSE06": 2.6, "DD-r²SCAN": 3.52, "HISS": 3.55, "r²SCAN": 1.67}, "level_above_valence_band_eV": {"HSE06": 1.52, "DD-r²SCAN": 2.1, "HISS": 2.05, "r²SCAN": 0.94}, "distance_between_the_minima_u½Å": {"HSE06": 3.32, "DD-r²SCAN": 3.48, "HISS": 3.63, "r²SCAN": 1.37}, "longest_move_of_an_atom_Å": {"HSE06": 0.28, "DD-r²SCAN": 0.3, "HISS": 0.31, "r²SCAN": 0.07}, "part_of_each_relaxation_energy_from_ions_beyond_the_cell_eV": 0.22, "states": [{"charge": -1, "net_spin_μB": 1, "structure_in_HSE06": "One Mg lies on a 6-fold site of In, with 6 O at 2.10 to 2.18 Å. One Zn lies on a 6-fold site of In, with 5 O at 2.01 to 2.25 Å. Those two atoms are 3.48 Å apart.", "relaxation_energy_eV": {"HSE06": 0.86, "DD-r²SCAN": 1.07, "HISS": 1.27, "r²SCAN": 0.44}, "phonon_energy_meV": {"HSE06": 26, "DD-r²SCAN": 27, "HISS": 28, "r²SCAN": 33}, "Huang_Rhys_factor": {"HSE06": 27.0, "DD-r²SCAN": 34.0, "HISS": 41.0, "r²SCAN": 9.9}}, {"charge": -2, "net_spin_μB": 0, "structure_in_HSE06": "One Mg lies on a 6-fold site of In, with 6 O at 2.11 to 2.21 Å. One Zn lies on a 6-fold site of In, with 6 O at 2.10 to 2.33 Å. Those two atoms are 3.23 Å apart.", "relaxation_energy_eV": {"HSE06": 1.2, "DD-r²SCAN": 1.3, "HISS": 1.39, "r²SCAN": 0.53}, "phonon_energy_meV": {"HSE06": 30, "DD-r²SCAN": 30, "HISS": 30, "r²SCAN": 37}, "Huang_Rhys_factor": {"HSE06": 36.0, "DD-r²SCAN": 39.0, "HISS": 42.0, "r²SCAN": 11.0}}], "electron_capture": {"reaction": "Mg_In–Zn_In(-1) + e⁻ → Mg_In–Zn_In(-2)", "centre": "repulsive", "energy_released_eV": {"HSE06": 1.09, "DD-r²SCAN": 1.42, "HISS": 1.5, "r²SCAN": 0.73}, "barrier_on_the_curves_eV": {"HSE06": 0.0, "DD-r²SCAN": 0.0, "HISS": 0.0, "r²SCAN": 0.02}, "Marcus's_barrier_eV": {"HSE06": 0.0, "DD-r²SCAN": 0.01, "HISS": 0.01, "r²SCAN": 0.03}, "emitted_light_eV": {"DD-r²SCAN": 0.12, "HISS": 0.11, "r²SCAN": 0.2}, "absorbed_light_that_frees_the_carrier_eV": {"HSE06": 1.94, "DD-r²SCAN": 2.49, "HISS": 2.77, "r²SCAN": 1.18}, "direct_multiphonon_cross_section_at_300_K_cm²": {"HSE06": 3.4e-17, "DD-r²SCAN": 4.2e-17, "HISS": 4.6e-17}, "its_range_among_the_hybrids_in_decades": 0.1, "in_HSE06": {"coupling_eV_per_u½Å": 0.0092, "coupling_taken_at": "Mg_In–Zn_In(-2)", "Sommerfeld_factor_at_300_K": 0.035, "coefficient_at_300_K_cm³_per_s": 8.5e-10, "cross_section_cm²": {"150 K": 1.6e-17, "450 K": 4.2e-17}, "its_activation_energy_near_300_K_eV": 0.02}}, "hole_capture": {"reaction": "Mg_In–Zn_In(-2) + h⁺ → Mg_In–Zn_In(-1)", "centre": "attractive", "energy_released_eV": {"HSE06": 1.52, "DD-r²SCAN": 2.1, "HISS": 2.05, "r²SCAN": 0.94}, "barrier_rests_on_an_extended_curve_in": "HSE06, DD-r²SCAN, HISS and r²SCAN", "barrier_on_the_curves_eV": {"HSE06": "0.1 to 0.3, by where the extension begins", "DD-r²SCAN": "0.2 to 0.6, by where the extension begins", "HISS": "0.1 to 0.2, by where the extension begins"}, "Marcus's_barrier_eV": {"HSE06": 0.06, "DD-r²SCAN": 0.17, "HISS": 0.1, "r²SCAN": 0.1}, "emitted_light_eV": {"HSE06": 0.66, "DD-r²SCAN": 1.02, "HISS": 0.78, "r²SCAN": 0.49}, "its_width_at_0_K_eV": {"HSE06": 0.34, "HISS": 0.4, "r²SCAN": 0.34}, "absorbed_light_that_frees_the_carrier_eV": {"DD-r²SCAN": 3.4, "HISS": 3.44, "r²SCAN": 1.47}, "no_cross_section": "The curves give none."}, "agreement_between_methods": {"the_level_lies": {"in the gap's upper half": "HSE06, DD-r²SCAN, HISS and r²SCAN"}, "the_electron's_capture_is": {"not inverted": "HSE06", "inverted": "DD-r²SCAN, HISS and r²SCAN"}, "the_hole's_capture_is": {"inverted": "HSE06, DD-r²SCAN, HISS and r²SCAN"}, "range_of_λ_among_the_hybrids_as_percent_of_its_mean": 25}, "atoms_in_HSE06": {"orbital_that_takes_the_carrier": "By Löwdin's projections at x = 0.5 and one k-point, which can make like atoms differ, it has 67% on O7 (mostly p) and 6% on O4 (mostly p), and 2% on the half of the atoms that is furthest from the defect.", "bonds_and_near_distances_that_change_most_Å_from_-1_to_-2": ["O7–Zn1 2.670 → 2.180", "O1–Zn1 2.007 → 2.155", "O7–In1 2.261 → 2.133", "O3–Mg1 2.100 → 2.208", "In2–O7 2.171 → 2.082", "In2–O11 2.196 → 2.284"], "columns": "atom | place at x = 0, in Å from the defect's middle | move to x = 1, in Å | moments at x = 0 and 1, in μB | Bader charges likewise", "nearest_atoms": ["Mg1 | 0.05 1.30 1.16 | 0.06 -0.09 -0.04 | 0.01 0.00 | 1.76 1.76", "Zn1 | -0.05 -1.30 -1.16 | 0.13 0.10 0.12 | 0.01 0.00 | 1.36 1.37", "O1 | -0.88 -2.41 -2.61 | 0.03 0.02 0.04 | 0.00 0.00 | -1.31 -1.30", "O2 | 1.07 -0.17 -2.48 | -0.01 -0.01 -0.11 | 0.02 0.00 | -1.30 -1.31", "O3 | -1.30 2.60 2.10 | 0.00 0.00 0.00 | 0.00 0.00 | -1.38 -1.36", "O4 | -1.13 0.27 -0.27 | -0.10 0.04 0.01 | 0.03 0.00 | -1.36 -1.37", "O5 | -0.83 -0.14 2.50 | -0.01 -0.01 0.01 | 0.00 0.00 | -1.37 -1.37", "O6 | 1.45 2.21 2.54 | 0.01 -0.01 0.01 | 0.01 0.00 | -1.36 -1.36", "O7 | 1.66 0.06 0.38 | -0.17 -0.15 -0.18 | 0.81 0.00 | -0.84 -1.37", "O8 | 1.07 2.67 -0.21 | -0.01 0.00 0.01 | 0.00 0.00 | -1.36 -1.37", "O9 | -1.33 -2.50 0.16 | 0.02 0.01 0.03 | 0.00 0.00 | -1.31 -1.31", "O10 | 1.45 -2.74 -0.29 | 0.03 -0.14 0.03 | 0.02 0.00 | -1.30 -1.31", "In1 | 2.28 1.30 -1.41 | -0.04 -0.10 0.08 | 0.01 0.00 | 1.97 1.96", "In2 | 2.66 -1.70 1.16 | -0.06 0.10 -0.06 | 0.00 0.00 | 1.97 1.96", "O11 | 3.86 -2.87 2.58 | -0.02 0.02 -0.02 | 0.00 0.00 | -1.32 -1.32"]}, "curves_in_HSE06": {"columns": "x | Q in u½Å | the cell's energy in eV above its own minimum, of Mg_In–Zn_In(-1) | of Mg_In–Zn_In(-2). Brackets mark a point that the curve leaves out, as one charge's electrons are changing their state there or before it, and a dash one that wasn't obtained.", "points": ["-1.60 | -5.32 | 2.604 | (5.700)", "-1.19 | -3.94 | 1.405 | 4.215", "-0.79 | -2.62 | 0.610 | 2.936", "-0.41 | -1.35 | 0.158 | 1.871", "0.00 | 0.00 | 0.000 | 0.982", "0.25 | 0.83 | 0.053 | 0.570", "0.50 | 1.66 | 0.199 | 0.264", "0.75 | 2.49 | 0.408 | 0.069", "1.00 | 3.32 | 0.633 | 0.000", "1.36 | 4.52 | (0.966) | 0.172", "1.66 | 5.51 | – | 0.652", "1.92 | 6.37 | – | 1.468", "2.15 | 7.14 | – | 2.687"]}, "host_crystal": {"primitive_cell_Å": ["5.0785 5.0785 5.0785", "5.0785 -5.0785 -5.0785", "-5.0785 5.0785 -5.0785"], "supercell_matrix": [[-1, 1, 0], [-1, -1, -2], [-1, -2, -1]], "nearest_image_Å": 14.4, "means_over_directions_in_r²SCAN": {"optical_permittivity": 4.31, "static_permittivity": 10.5, "mean_longitudinal_optical_phonon_meV": 70}, "masses_of_one_band_and_valley_in_HSE06": {"electron": {"density_of_states": 0.22, "harmonic_mean": 0.22}, "hole": {"density_of_states": 5.0, "harmonic_mean": 4.4}}}, "notes_on_the_results": {"notes_with_values_in_HSE06_unless_they_name_another_method": ["Mg_In–Zn_In(-1) is never the lowest charge (a negative U), by at least 0.29 eV: 0 and -2 are equal at 1.72 eV from the valence band's edge, though their lowest states and its own aren't all on one kind of site.", "This Mg_In–Zn_In(-2) lies 0.08 eV above the lowest that was found at that charge, and so is metastable. The level between the two charges' lowest states is at 1.43 eV from the valence band's edge.", "In the search for starts this pair at -2 lay above its separated parts at every Fermi level, so there it isn't bound, and would last only while they can't move.", "In DD-r²SCAN the range of the hole's barrier includes an extension from a point at which two orbitals seem to mix, which tends to be too high.", "In DD-r²SCAN the curves leave out one or more points at or between the minima, from where the energy or slope breaks from their trend, so barriers beyond that are less sure.", "In r²SCAN an atom ended over 0.25 Å from its start, so the values are for another structure than HSE06's."]}, "run_times": ["HSE06 relaxation and search for lower electronic states in our DFT code, 4 runs (160 atoms): 23 to 74 s each on one H100.", "HSE06 in our DFT code: both charges' relaxations, the points of both curves, and the searches for lower electronic states (160 atoms): 209 s on one H100.", "HSE06 relaxation of the perfect supercell, and band edges in the primitive cell, in our DFT code (160 atoms): 18 s on one H200.", "HSE06 electron–phonon couplings with the band edges in our DFT code (160 atoms): 254 s on one H100.", "DD-r²SCAN in our DFT code: both charges' relaxations, the points of both curves, and the searches for lower electronic states (160 atoms): 270 s on one H100.", "DD-r²SCAN relaxation of the perfect supercell, and band edges in the primitive cell, in our DFT code (160 atoms): 17 s on one H100.", "HISS in our DFT code: both charges' relaxations, the points of both curves, and the searches for lower electronic states (160 atoms): 295 s on one H100.", "HISS relaxation of the perfect supercell, and band edges in the primitive cell, in our DFT code (160 atoms): 38 s on one H200.", "r²SCAN in our DFT code: both charges' relaxations, the points of both curves, and the searches for lower electronic states (160 atoms): 929 s on 32 vCPUs (Intel Xeon 6975P-C).", "r²SCAN relaxation of the perfect supercell, and band edges in the primitive cell, in our DFT code (160 atoms): 28 s on 32 vCPUs (AMD EPYC)."]}